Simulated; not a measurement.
{"formula": "Hf2TaFe", "space_group": "P4/mmm", "property": "magnetocrystalline anisotropy and orbital moments", "method": {"name": "r²SCAN with spin–orbit coupling, in the projected form, by second variation, summed by tetrahedra", "program": "dft", "known_error": "On 20 ferromagnetic metals in our tests, given their measured structures and orders, it had the measured easy direction for 16 and the anisotropy constant within a factor of two for 10, but another order can reverse its sign. r²SCAN has no unique form for spins that can tilt. On 60 random magnets with small cells, in the DFT code but with smearing, older PAW data and coarser k-meshes, the spin–orbit part in its multicollinear form, which we trust less, differed from the projected form's by a median of 21%, and had the other sign for 6. In the projected form, second variation came within 10% of self-consistent runs for 56 of the 58 of those that had both."}, "notes": ["With so heavy an element, second variation can be a third off a self-consistent result.", "The anisotropy is for 0 K, and includes the dipolar energy. We haven't tested the orbital moments against measurements.", "The remaining notes are on the crystal's structure and ground state.", "r²SCAN puts the magnetic metals Cr, Fe and Co too low in energy beside many of their compounds, so one that has been made can seem unstable, most of all where that element is among its competing phases.", "r²SCAN can give a metal moments that are too large, or that the real one lacks, and can choose the wrong order."], "values": {"anisotropy_constant_MJ_per_m3": -2.22, "anisotropy_energy_meV_per_magnetic_atom": -0.99, "easy_plane_at_right_angles_to": "c", "direction_is_clear_of_the_k_point_error": true, "spin_magnetisation_T": 0.07, "orbital_moments_μB": {"spins along c": {"Hf": -0.02, "Ta": -0.02, "Fe": 0.021}, "spins along a": {"Hf": -0.023, "Ta": -0.012, "Fe": 0.026}}}, "structure": {"cell": {"a": 3.159, "c": 7.148}, "sites": [["Hf", "2g", 0, 0, 0.2835], ["Ta", "1c", 0.5, 0.5, 0], ["Fe", "1d", 0.5, 0.5, 0.5]], "relaxed_in": "r²SCAN", "starting_structure": "a calculated one from the Alexandria database"}, "ground_state": {"method": "r²SCAN", "program": "dft", "energy_above_hull_meV_per_atom": 119, "magnetic_order": "ferromagnetic"}, "notes_on_the_results": {"notes": ["Spin–orbit coupling is added to the collinear state by second variation. In r²SCAN the spin moments within atomic spheres are Hf −0.16, Ta −0.07, Fe 1.26 μB.", "The spins lie in the plane at right angles to c. Along c they cost 0.99 meV per magnetic atom more, so K = −2.22 MJ/m³, to within about 0.14 from the k-points and how they are summed.", "In meV per magnetic atom, the energy along a less that along c is made of −0.92 from spin–orbit coupling in second variation with smearing, −0.06 from removing the smearing and −0.01 from the dipolar fields between the atoms (without a sample's shape). Half the change in each element's spin–orbit energy is Hf +0.02, Ta −0.91, Fe +0.05. That splits what two elements cause together equally between them, and would add up to the first part if second order were exact.", "Orbital moments are means over a site's atoms, projected on orthogonalised (Löwdin) atomic orbitals, in second variation, and positive where parallel to the atom's spin.", "The anisotropy field 2|K|/M would be 76.1 T, but no field, magnetic hardness or energy product is given as a value where μ₀M is under 0.2 T.", "The dipolar part is summed over the spin density of the run without spin–orbit coupling. It leaves out each atom's field on itself, taking an atom to be all the points that lie nearest to it.", "In its projected form, r²SCAN sees the spin density only along the direction that is being tested, so a tilt of the spins away from that direction has no exchange field.", "The finest k-mesh has 4,608 points. The directions' energies are summed on it by tetrahedra, which have no smearing but converge more slowly with the k-mesh. The density, the spin and orbital moments and the elements' shares have a Gaussian smearing of 0.1 eV. The PAW data and the cutoff, of 561 eV, are the defaults of the DFT code."]}, "run_times": {"this_property": ["r²SCAN single point (4 atoms, 576 k-points, spin-polarised): 32 s on 4 vCPUs (Intel Xeon).", "NumPy and SciPy, dipolar sum over the spin density: 3 s on 4 vCPUs (Intel Xeon).", "r²SCAN single point with force-theorem magnetic anisotropy, continued from the converged state (4 atoms, 576 k-points, 4,608-point k-mesh for the non-self-consistent bands, spin-polarised): 5.5 min on 4 vCPUs (Intel Xeon).", "Together these used 24 vCPU-minutes."]}}